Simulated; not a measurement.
{"formula": "Rb2As3", "space_group": "Fmmm", "property": "Seebeck coefficient against doping and temperature", "of": {"carriers": "electrons"}, "method": {"name": "Boltzmann equation at a constant relaxation time, on r²SCAN's bands with spin–orbit coupling and without rVV10", "program": "The DFT code and BoltzTraP2 26.3.1", "known_error": "In our tests on 18 doped crystals with gaps under 1 eV in r²SCAN, it missed 76 measured coefficients by 24 μV/K in the median, and nine in ten by under 100."}, "notes": ["BoltzTraP2 interpolated the bands from 125 k-points that symmetry leaves distinct, and misses further points near the edges by about 3 meV.", "Each mass is that of one parabolic band with as many electrons and the same conductivity or Seebeck coefficient. Those are of the electrons alone, and count the undoped crystal's own among them.", "The values without an axis are for grains of all orientations side by side.", "While one sign of carrier conducts, the coefficient depends on how the relaxation time changes with energy, and not on its length. The second set of values has scattering in proportion to the density of states, which in doped crystals missed measurements by more, nearly always falling short, and sometimes had the wrong sign.", "Doping only moves the Fermi level in the static crystal's bands, which is crude at 10²¹ per cm³. Phonon drag and polarons are left out, and whether the crystal can be so doped or so heated isn't calculated."], "caution": "Some of these results are doubtful; see the notes after them.", "values": {"net_doping_per_cm3": [1e+18, 1e+19, 1e+20, 1e+21], "seebeck_coefficient_microvolt_per_K": {"300 K": [-520, -324, -149, -78], "600 K": [-596, -459, -272, -126], "900 K": [48, -363, -338, -165]}, "seebeck_coefficient_with_scattering_by_density_of_states_microvolt_per_K": {"300 K": [-462, -266, -80, 33], "600 K": [-423, -361, -169, -16], "900 K": [267, -92, -234, -75]}, "seebeck_coefficient_by_axis_microvolt_per_K": {"a": {"300 K": [-559, -363, -194, -100], "600 K": [-648, -507, -316, -148], "900 K": [-29, -419, -366, -179]}, "b": {"300 K": [-510, -314, -141, -93], "600 K": [-490, -454, -270, -126], "900 K": [309, -132, -324, -152]}, "c": {"300 K": [-508, -311, -130, -40], "600 K": [-604, -426, -237, -98], "900 K": [-261, -448, -316, -154]}}, "conductivity_over_relaxation_time_1e18_per_ohm_m_s": {"300 K": [0.036, 0.35, 3.2, 17], "600 K": [0.023, 0.22, 2.0, 14], "900 K": [0.13, 0.19, 1.4, 11]}, "conductivity_over_relaxation_time_by_axis_1e18_per_ohm_m_s": {"a": {"300 K": [0.024, 0.24, 2.5, 24], "600 K": [0.023, 0.22, 2.2, 19], "900 K": [0.14, 0.22, 1.8, 16]}, "b": {"300 K": [0.021, 0.2, 1.7, 9.4], "600 K": [0.014, 0.12, 1.1, 7.5], "900 K": [0.16, 0.13, 0.76, 5.9]}, "c": {"300 K": [0.062, 0.61, 5.2, 18], "600 K": [0.033, 0.31, 2.8, 15], "900 K": [0.1, 0.21, 1.7, 12]}}, "undoped_seebeck_coefficient_microvolt_per_K": {"600 K": 125, "900 K": 117}, "undoped_seebeck_coefficient_with_scattering_by_density_of_states_microvolt_per_K": {"600 K": 385, "900 K": 294}, "undoped_seebeck_coefficient_by_axis_microvolt_per_K": {"a": {"600 K": 76, "900 K": 47}, "b": {"600 K": 443, "900 K": 344}, "c": {"600 K": -296, "900 K": -199}}, "undoped_conductivity_over_relaxation_time_1e18_per_ohm_m_s": {"600 K": 0.0093, "900 K": 0.14}, "undoped_conductivity_over_relaxation_time_by_axis_1e18_per_ohm_m_s": {"a": {"600 K": 0.0088, "900 K": 0.14}, "b": {"600 K": 0.011, "900 K": 0.18}, "c": {"600 K": 0.0076, "900 K": 0.095}}, "undoped_carriers_of_each_sign_per_cm3": {"600 K": 1.6e+17, "900 K": 3.2e+18}, "fermi_level_above_the_conduction_band_bottom_eV": {"300 K": [-0.09, -0.03, 0.05, 0.16], "600 K": [-0.26, -0.15, -0.02, 0.13], "900 K": [-0.37, -0.29, -0.11, 0.09]}, "conductivity_mass_in_electron_masses": {"300 K": [0.79, 0.8, 0.89, 1.6], "600 K": [1.3, 1.3, 1.4, 2.1], "900 K": [1.9, 1.9, 2.0, 2.5]}, "seebeck_mass_in_electron_masses": {"300 K": [1.2, 1.2, 1.3, 2.7], "600 K": [1.8, 1.8, 1.9, 2.4], "900 K": [2.1, 2.1, 2.2, 2.4]}, "highest_power_factor_over_relaxation_time_1e10_W_per_m_K2_s": {"300 K": 11, "600 K": 22, "900 K": 31}, "doping_at_that_power_factor_per_cm3": {"300 K": 9e+20, "600 K": 7e+20, "900 K": 9e+20}, "seebeck_coefficient_at_that_power_factor_microvolt_per_K": {"300 K": -82, "600 K": -147, "900 K": -171}, "with_a_coefficient_of_at_least_100_microvolt_per_K": {"highest_power_factor_over_relaxation_time_1e10_W_per_m_K2_s": {"300 K": 8.9}, "doping_at_that_power_factor_per_cm3": {"300 K": 4e+20}, "seebeck_coefficient_at_that_power_factor_microvolt_per_K": {"300 K": -101}}, "gap_of_these_bands_eV": 0.65}, "structure": {"cell": {"a": 9.049, "b": 10.098, "c": 15.087}, "sites": [["Rb", "8f", 0.25, 0.25, 0.25], ["Rb", "8h", 0, 0.2364, 0], ["As", "8i", 0, 0, 0.341], ["As", "16n", 0.2282, 0, 0.4209]], "relaxed_in": "r²SCAN+rVV10", "starting_structure": "a calculated one from the Materials Project"}, "ground_state": {"method": "r²SCAN+rVV10", "program": "dft", "energy_above_hull_meV_per_atom": 0, "magnetic_order": "none"}, "notes_on_the_results": {"notes": ["The undoped crystal's own electrons and holes change the coefficient by 10 μV/K or more up to 10¹⁸ per cm³ at 600 K and up to 10¹⁹ at 900 K, and the second set's often at heavier doping and lower temperature too. Those values, of which some even have their sign reversed, hang on the gap, and on giving electrons and holes the same relaxation time. r²SCAN usually makes a gap too narrow. HSE06 gives these bands a gap of 0.93 eV.", "The bands have a gap of 0.65 eV, against a gap of 0.66 eV without spin–orbit coupling.", "Within 0.3 eV of their bottom, the conduction bands have minima at the zone-boundary point k = (0, 1, 0) (one valley), at the zone-boundary point k = (1, 0, 0) (one valley, 0.13 eV higher), at a point near k = (0, 0, 0.63) (2 valleys, 0.14 eV higher) and at the zone-boundary point k = (0, 1, 0) (one valley, 0.20 eV higher). Here k is in the reciprocal axes of the conventional cell. Valleys with a barrier of under 15 meV between them count as one.", "The undoped values hang on the gap, and the coefficient above all on the assumption that electrons and holes have the same relaxation time. At 300 K the gap is too wide for the sums to give them.", "The highest power factor is sought among the dopings of 10¹⁷ to 10²¹ per cm³ that give the coefficient the carriers' own sign, and leave the Fermi level within 0.5 eV of the gap. At 300 K its coefficient is under 100 μV/K in size, so the carriers' own conduction of heat would leave a poor thermoelectric.", "The remaining notes are on the crystal's structure and ground state.", "At its size, the gap in r²SCAN+rVV10 is typically 20 to 40% too narrow, by our tests, and can be under half the real one."]}, "run_times": {"this_property": ["r²SCAN single point, 2 runs (10 atoms): 8 s (32 k-points) and 15 s (128 k-points) on 4 vCPUs (AMD EPYC).", "r²SCAN single point with band energies (10 atoms, 75 k-points, bands at 71 k-points): 7 s on 16 vCPUs (AMD EPYC).", "r²SCAN single point with band energies, 3 runs (10 atoms, 75 k-points): from 11 s (bands at 5 k-points) to 14 s (bands at 10 k-points) on 4 vCPUs (AMD EPYC), summing to 37 s.", "r²SCAN+SOC single point with band energies, 3 runs (10 atoms, 75 k-points): from 12 s (bands at 31 k-points) to 38 s (bands at 95 k-points) on 16 vCPUs (AMD EPYC), summing to 67 s.", "BoltzTraP2, band interpolation and Boltzmann transport (10 atoms, 6 bands, 125 irreducible k-points): 3 s on 4 vCPUs (Intel Xeon).", "BoltzTraP2, band interpolation and search for valleys (10 atoms, 6 bands, 125 irreducible k-points): 2 s on 4 vCPUs (Intel Xeon).", "Together these used 24 vCPU-minutes."]}}